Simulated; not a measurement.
{"formula": "Hf2Nb2Pd", "space_group": "I4/mmm", "property": "relaxed structure and formation energy", "method": {"name": "r²SCAN", "program": "dft", "known_error": "On alloys and other crystals with few anions or none in our tests, it missed measured formation enthalpies by 0.05 eV per atom and volumes by 1.5% on average. Its competing phases and elements may have used any of our builds. Put on one zero, their energies agreed within 0.13 meV per atom in nine of ten, but about one magnetic run in fifty ended in another state."}, "notes": ["A learned potential took the relaxation's first steps, and DFT finished it. No distortion of lower symmetry was looked for, except any that an order of spins or orbitals brings, so the crystal may be unstable against one.", "The values with spin–orbit coupling rest on a further run, with no atom moved. All the others leave it out.", "The hull is built from a list of measured and predicted phases of these elements, in the same method. Most of those were relaxed by a learned potential and then loosely by DFT, which in a few left the potential's cell as it was.", "In our tests the cohesive energies of 22 transition metals missed by 0.4 eV per atom on average, and a compound carries its elements' errors in proportion.", "The states at the Fermi level are averaged over about 0.1 eV.", "The formation energy is relative to hcp Hf, bcc Nb and fcc Pd (ferromagnetic in r²SCAN, unlike the real metal; the moments lower that metal by about 10 meV per Pd atom).", "Our list of phases has no other structure of this formula, so none was compared."], "structure": {"cell": {"a": 3.347, "c": 16.656}, "sites": [["Hf", "4e", 0, 0, 0.4007], ["Nb", "4e", 0, 0, 0.2044], ["Pd", "2a", 0, 0, 0]], "relaxed_in": "r²SCAN", "before_relaxation": {"source": "a guess, made by putting other elements into another crystal's structure, and relaxing or resizing it with learned potentials", "space_group": "I4/mmm", "cell": {"a": 3.359, "c": 16.604}, "sites": [["Hf", "4e", 0, 0, 0.4018], ["Nb", "4e", 0, 0, 0.204], ["Pd", "2a", 0, 0, 0]]}}, "values": {"formation_energy_eV_per_atom": -0.323, "energy_above_hull_meV_per_atom": 0, "cohesive_energy_eV_per_atom": 6.26, "band_gap_eV": 0.0, "states_at_fermi_level_per_eV_per_atom": 0.81, "unenhanced_sommerfeld_coefficient_mJ_per_K2_per_mol_of_atoms": 1.92, "density_g_per_cm3": 11.56, "volume_Å3_per_atom": 18.65, "magnetic_order": "none", "formation_energy_with_spin_orbit_eV_per_atom": -0.326, "band_gap_with_spin_orbit_eV": 0.0, "states_at_fermi_level_with_spin_orbit_per_eV_per_atom": 0.81, "dimensions_of_bonding": 3, "is_polar": false, "nearest_neighbours_Å": {"Nb–Nb": 2.81, "Hf–Pd": 2.89}, "neighbours": {"Hf": "4 Pd at 2.89 Å, 5 Nb (4 at 2.94 and 1 at 3.27 Å) and 5 Hf (1 at 3.31 and 4 at 3.35 Å)", "Nb": "8 Nb (4 at 2.81 and 4 at 3.35 Å), 5 Hf (4 at 2.94 and 1 at 3.27 Å) and 1 Pd at 3.40 Å", "Pd": "8 Hf at 2.89 Å, 4 Pd at 3.35 Å and 2 Nb at 3.40 Å"}, "lowest_mixture_of_other_formulas": [{"formula": "Hf2Pd", "space_group": "I4/mmm", "share_of_atoms": 0.6, "formation_energy_eV_per_atom": -0.514, "structure_is_from": "the Materials Project"}, {"formula": "Nb", "share_of_atoms": 0.4}], "energy_above_that_mixture_meV_per_atom": -15}, "notes_on_the_results": {"notes": ["The relaxed crystal is itself among the listed phases, one built by analogy with a form of Hf₂Nb₂Rh.", "No lower state came from starting with parallel or opposed spins."]}, "run_times": {"relaxation_and_ground_state": ["The learned potential PET-MAD, first guess at the structure, which DFT may not use (5 atoms): 12 s on 4 vCPUs (Intel Xeon).", "r²SCAN single point, 11 runs: from 8 s (5 atoms, 100 k-points, spin-polarised) to 44 s (10 atoms, 256 k-points, spin-polarised, light settings) on 4 vCPUs (AMD EPYC), summing to 3.4 min.", "r²SCAN single point (10 atoms, 288 k-points, spin-polarised, light settings): 18 s on 16 vCPUs (AMD EPYC).", "r²SCAN relaxation (5 atoms, 512 k-points, 5 steps): 14 s on 4 vCPUs (AMD EPYC).", "r²SCAN relaxation (5 atoms, 1,125 k-points, 4 steps): 9 s on 16 vCPUs (AMD EPYC).", "r²SCAN single point with band energies (5 atoms, 576 k-points, bands at 218 k-points): 18 s on 4 vCPUs (AMD EPYC).", "r²SCAN single point with density of states (5 atoms, 243 k-points, 1,944-point k-mesh for the density of states): 17 s on 4 vCPUs (AMD EPYC).", "r²SCAN+SOC single point with density of states (5 atoms, 243 k-points, 1,944-point k-mesh for the density of states): 15 s on 16 vCPUs (AMD EPYC).", "Together these used 29 vCPU-minutes."]}}